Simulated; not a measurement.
{"formula": "LaMg8", "space_group": "I4/mmm", "property": "electric field gradients and quadrupole couplings", "method": {"name": "r²SCAN", "program": "dft", "known_error": "In our tests on 74 crystals, 83 quadrupole couplings of various elements lay typically 10% from the measured ones, and within 25% four times in five, though small ones can be far off."}, "notes": ["The gradients are for atoms at rest. Vzz is the tensor's principal value of largest size. A coupling is the size of eQVzz/h, for the isotope's tabulated quadrupole moment Q (Stone, IAEA, INDC(NDS)-0833, 2021). A site's number counts its element's sites in the structure's order."], "caution": "Some of these results are doubtful; see the notes after them.", "values": {"sites": {"La": {"Vzz_1e21_V_per_m2": -3.92, "asymmetry": 0.0, "Vzz_axis": "along c", "isotope": "139La", "quadrupole_coupling_size_MHz": 19.5, "highest_NQR_line_MHz": 4.18}, "Mg1": {"Vzz_1e21_V_per_m2": 0.69, "asymmetry": 0.13, "isotope": "25Mg", "quadrupole_coupling_size_MHz": 3.33, "highest_NQR_line_MHz": 0.995}, "Mg2": {"Vzz_1e21_V_per_m2": 0.68, "asymmetry": 0.56, "isotope": "25Mg", "quadrupole_coupling_size_MHz": 3.25, "highest_NQR_line_MHz": 0.925}}}, "structure": {"cell": {"a": 9.628, "c": 4.827}, "sites": [["La", "2a", 0, 0, 0], ["Mg", "8h", 0.3246, 0.3246, 0], ["Mg", "8i", 0.3421, 0, 0]], "relaxed_in": "r²SCAN", "starting_structure": "a calculated one from the Alexandria database"}, "ground_state": {"method": "r²SCAN", "program": "dft", "energy_above_hull_meV_per_atom": 62, "magnetic_order": "none"}, "notes_on_the_results": {"notes": ["At Mg1 and Mg2, a coarser mesh of k-points may change the gradient by up to a quarter, or by 0.04 × 10²¹ V/m² where it is small."]}, "run_times": {"this_property": ["r²SCAN single point with electric field gradients, 2 runs (9 atoms): 7 s (1,029 k-points) and 10 s (2,187 k-points) on 16 vCPUs (AMD EPYC)."]}}